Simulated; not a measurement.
{"formula": "Fr2AmF6", "space_group": "P-3m1", "property": "magnetic ground state among collinear orders", "method": {"name": "r²SCAN", "program": "dft", "known_error": "On compounds of Ce, Yb and the actinides in our tests, it told rightly whether a magnet has a net moment or is an antiferromagnet in 29 of 41, and gave moments to 30 of 43 that have no magnetic order."}, "notes": ["The moments are spins alone, and a site's is that within a sphere whose radius is about 0.4 of its atom's shortest bond.", "The values with spin–orbit coupling rest on a further run, with no atom moved and the spins started along c. All the others leave it out.", "Nearly all the compounds of Am and Fr from which the hull is built are copies of like elements' compounds, so a missing competing phase is likelier than usual.", "A partly filled 5f shell has several states in r²SCAN, and a calculation can end in one that is up to 0.1 eV per atom above the lowest, with another gap and another ranking of the magnetic orders. In our tests against measurement, r²SCAN bound trivalent americium too weakly, by about 0.8 eV for each Am atom, and tetravalent by 0.4. So it can make americium divalent where it really isn't.", "The moments on americium are the spins alone, without the orbital moment. In trivalent americium, the usual kind, the orbital moment cancels the spin, so americium may really have no moment.", "r²SCAN puts the filled 5f levels of americium too high and the empty ones too low, so the real gap may be much wider than r²SCAN's, as it was by 1.5 to 2 eV in our tests of three dioxides."], "caution": "Some of these results are doubtful; see the notes after them.", "values": {"magnetic_order": "ferromagnetic", "kind_of_order_is_decided_in_this_method": false, "net_moment_μB_per_formula_unit": 5.0, "magnetisation_T": 0.3, "site_moments_μB": {"Am": 4.49}, "with_spin_orbit": {"sizes_of_spin_moments_μB": {"Am": 4.31}, "net_spin_moment_μB_per_formula_unit": 4.84}, "without_it_on_the_same_k_points": {"sizes_of_spin_moments_μB": {"Am": 4.49}, "net_spin_moment_μB_per_formula_unit": 5.0}, "list_of_orders_from_another_structure_or_filling": [{"order": "parallel spins", "energy_meV_per_magnetic_atom": 0}, {"order": "spins opposed in all of the Am–Am pairs at 4.99 Å, none at 6.65 Å and none at 6.77 Å", "energy_meV_per_magnetic_atom": 0.0}, {"order": "spins opposed in none of the Am–Am pairs at 4.99 Å, none at 6.65 Å and all at 6.77 Å", "energy_meV_per_magnetic_atom": 0.1}, {"order": "spins opposed in none of the Am–Am pairs at 4.99 Å, all at 6.65 Å and half at 6.77 Å", "energy_meV_per_magnetic_atom": 0.1}]}, "structure": {"cell": {"a": 6.727, "c": 4.988}, "sites": [["Fr", "2d", "1/3", "2/3", 0.2959], ["Am", "1a", 0, 0, 0], ["F", "6i", 0.1573, 0.8427, 0.7743]], "relaxed_in": "r²SCAN", "starting_structure": "a guess, made by putting other elements into another crystal's structure, with its cell estimated from like compounds, by learned potentials and a fit to DFT's volumes"}, "ground_state": {"method": "r²SCAN", "program": "dft", "energy_above_hull_meV_per_atom": 0}, "notes_on_the_results": {"notes": ["By their coarse meshes of k-points, the list's energies can be several meV off.", "The runs in the list of orders had another structure, spin state or filling of the orbitals than the ground state, so their energies don't measure the coupling of its spins.", "The lowest orders that were compared lie within 1 meV per magnetic atom of each other, so in this method the crystal would order only below about 10 K, if at all, unless other pairs of spins couple more strongly.", "The magnetic order is undecided, since the lowest states are too close to rank with confidence. One of them has opposed spins and no net moment, and the values are for another.", "This is the lowest state found from 12 collinear starts. The list's distances and energies, per Am, are from rougher runs with fewer k-points, on one structure close to the final one. With the two compared states relaxed and with the full k-points, the best other state lies within 0.1 meV per Am of it. The list leaves out further states, from +0.2 up.", "Parallel spins gain 327 meV per Am on leaving the crystal's symmetry, under which the electrons share a degenerate level's orbitals equally. That comes from filling some of those orbitals rather than others, together with the distortion, and mostly from the filling if the atoms hardly move.", "Spin–orbit coupling, which the search of orders leaves out, splits an f shell's levels by itself, so the real crystal may gain nothing by distorting.", "A distortion to a lower symmetry strains the crystal by up to 1.2% and shifts atoms by up to 0.07 Å, which is averaged out in the structure that is given. Before that averaging, Am has 6 F (4 at 2.13 and 2 at 2.19 Å)."]}}